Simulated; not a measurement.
{"stack_from_the_bottom_up": "Ru(0001) | about 7.5 S atoms per nm² | Ru(0001)", "subject": "The electrical resistance and the adhesion of a join that holds foreign atoms, such as an etch, a precursor or the air leaves, as at the floor of a via in a chip's wiring.", "series": ["Conductors on both sides of about 7.5 S atoms per nm² (what changes is the conductor)", "S between two crystals of Ru(0001) (what changes is its amount)", "About 7.5 foreign atoms per nm² between two crystals of Ru(0001) (what changes is their element)"], "method": {"structure": "Plane-wave PAW r²SCAN in our DFT code, at 0 K, with a smooth cutoff centred on 450 eV and no spin–orbit coupling. The slab has 90 atoms and 57 Å², with vacuum beyond it and a dipole correction. Its crystals share one plane lattice, at which each bulk was relaxed along the normal. Each lead's outer planes keep that bulk's spacing, and the upper ones move as one block. The rest was relaxed with 12 k-points in the plane and 0.2 eV of Gaussian smearing, without spin.", "search": "The learned potentials PET-MAD-XS and PET-MAD proposed forms, in 1,980 relaxations and short anneals. Those varied each crystal's translation and twin, the foreign atoms' places, and the number of each lead's atoms at its face (by whole formula units), which come from or go to its bulk. The first, independent searches ended 0.00, 0.19, 0.30 and 0.30 J/m² over PET-MAD's lowest, and others went on from their forms, so a lower one may well exist. r²SCAN relaxed 15 forms, and the lowest that kept both leads' crystals whole is given, whose start PET-MAD had put 0.19 J/m² over its own. The faces, their orientation and the repeat were chosen, and the foreign atoms were kept at the join and from forming a gas's molecules, so their loss wasn't tried.", "resistance": "Landauer transmission at zero bias between two semi-infinite perfect crystals, from plane-wave PAW DFT in our DFT code, in r²SCAN, PBEsol and LAK (the meta-GGA of Lebeda, Aschebrock and Kümmel), all on one structure. The junction's potential comes from a slab of 189 atoms, with about 15 Å or more of each crystal, k-points that span 38 Å or more, a Gaussian smearing of 0.1 eV and no search for lower electronic states. Each crystal's potential comes from a bulk run of its own. The plane waves fade out smoothly around 450 eV in r²SCAN, 360 eV in PBEsol and 570 eV in LAK. The conductance per area, G, is averaged over the electrons' energies at 300 K, with the atoms at rest, and is summed over 100 inequivalent k-points in r²SCAN, on a fixed mesh of 14×14. With G₁ and G₂ the perfect crystals' ballistic conductances, the specific resistance is 1/G − (1/G₁ + 1/G₂)/2, a formula that takes the arriving electrons' directions to be randomised. 1 fΩ m² is 10⁻¹⁵ Ω m².", "adhesion": "The work of separation is the least that was found for a cut at the join, with the foreign atoms free to take any place on either face, so a fast crack may need more. The leads' atoms only relax after each such move, though that can rebuild a face. None comes from or goes to the bulk on parting, so the faces keep any vacancies of the join. The potentials relaxed 996 partings, and r²SCAN their best 6. Those came from two independent searches, whose works agreed within 0.01 J/m². They tried other places for the foreign atoms only in cuts that ran among them or within about a plane of the nearest, though then from any depth, and only relaxed the other cuts. Each half keeps the stack's plane lattice, and was shaken and relaxed by r²SCAN, with no other search for reconstructions. The energies are single points with 28 k-points and 0.15 eV of smearing, extrapolated to none, each with a search for lower electronic states, which tries other magnetic orders in r²SCAN only. PBEsol and RPBE use r²SCAN's structures, scaled evenly to their own mean volume of the two leads."}, "checks_and_errors": {"resistance": "This method missed its lab check. On sharp joins of 27 pairs of elemental metals, the main method differed from the resistances measured in cold, mostly sputtered multilayers by a factor of 1.8 on average, with 16 too high, and several off by over threefold. A magnet counted by a quarter of the sum of its two spins' resistances. Without the 4 pairs that mix most in those samples the mean factor was 1.6. Where two pairs' measurements differ by over 75%, it ordered them rightly 83% of the time. Through a layer of h-BN it was many orders of magnitude under the one measurement, whose transferred sheet may not have been in clean contact. We found no usable measurement for a conducting liner, a residue or a compound's join. As a second code, SIESTA with TBtrans repeated 88 of our smaller junctions in PBEsol, on the same structures and by the same formula. Of those, 53 had a liner or residue, and 81 were drawn at random. It gave no result on 2 more. It hadn't finished 2 more. Our DFT code's whole resistance differed from SIESTA's by a median 1.9%, and by at most 17%.", "adhesion": "Works of adhesion missed our lab check, on 12 similar pairs, nearly all with Cu. Clean cells at 0 K differed from the measurements, most of which were made hot, by 99% of their size on average (10 too high).", "our_tests_of_these_stacks": "In 12 stacks, longer leads with refined k-points moved the resistance by under 4%, but by 9% through graphene. In eight, denser k-points moved the work by under 1%. The structure is far less sure. Nearly tied forms have differed twofold in resistance. In ten such joins a repeat of 1.6 to 2 times the area, with nearly the same amount, changed the resistance by a median 11% and by up to 33%. It changed the work by a median 11% and by up to 43%, except that the weakest join's doubled. Those changes include any misses of the searches. In 12 drawn at random, a search of twice the effort from another seed ended over 0.01 J/m² lower twice and higher twice, by up to 0.09 J/m² (about 4% of a typical work). ", "limits": "A join with foreign atoms is in the lowest form that was found with the conductors' faces free to rearrange, and not as a process would leave it. Leads of one conductor are aligned or twinned, so their clean join has no ordinary grain boundary and little or no resistance, whereas two conductors' has its own. The repeat is too small for wide islands. Semilocal functionals can make an oxide or a halide conduct too well."}, "layers_in_r²SCAN": {"lower Ru": {"crystal": "hcp", "surface_cells": 9, "principal_strains_in_the_plane_percent": [0.0, 0.0], "strain_along_the_normal_percent": 0.0}, "S": {"atoms": {"S": 4}, "atoms_per_nm2": 7.0, "range_of_their_heights_A": 0.05}, "upper Ru": {"crystal": "hcp", "surface_cells": 9, "principal_strains_in_the_plane_percent": [0.0, 0.0], "strain_along_the_normal_percent": 0.0, "least_angle_between_its_closest_rows_and_those_of_the_crystal_below_deg": 0}, "the_conductor's_atoms_at_the_join_beyond_two_perfect_faces": -4}, "resistance": {"by_method": {"r²SCAN": {"specific_resistance_fOhm_m2": 0.772, "conductance_per_fOhm_m2": 0.7347, "perfect_crystal's_ballistic_conductance_per_fOhm_m2": 1.7, "percent_of_channels_reflected": 56.7, "change_in_the_resistance_on_every_other_k_point_percent": -1.8}, "PBEsol": {"specific_resistance_fOhm_m2": 0.768, "conductance_per_fOhm_m2": 0.7353, "perfect_crystal's_ballistic_conductance_per_fOhm_m2": 1.69, "percent_of_channels_reflected": 56.5, "change_in_the_resistance_on_every_other_k_point_percent": -1.3}, "LAK": {"specific_resistance_fOhm_m2": 0.782, "conductance_per_fOhm_m2": 0.7313, "perfect_crystal's_ballistic_conductance_per_fOhm_m2": 1.71, "percent_of_channels_reflected": 57.2, "change_in_the_resistance_on_every_other_k_point_percent": -2.4}}, "range_across_methods_as_percent_of_their_mean": 1.8, "what_it_adds_to_a_via_of_10_by_10_nm_in_r²SCAN_ohm": 7.72}, "adhesion": {"the weakest cut": {"work_of_separation_J_m2": {"r²SCAN": 2.93, "PBEsol": 3.39, "RPBE": 2.2}, "S_atoms_on_each_half": {"lower": 1, "upper": 3}, "outer_layers_of_each_relaxed_half_ending_at_its_face": {"lower": "9 Ru / 9 Ru / 1 S", "upper": "9 Ru / 5 Ru + 2 S / 1 S"}, "work_functions_of_the_parted_faces_in_r²SCAN_eV": {"lower half": 5.07, "upper half": 4.74}}}, "other_low_forms": [{"r²SCAN_energy_over_the_given_form_J_m2": 0.057, "r²SCAN_specific_resistance_fOhm_m2": 0.632}, {"r²SCAN_energy_over_the_given_form_J_m2": 0.061, "the_conductor's_atoms_at_the_join_beyond_two_perfect_faces": -3, "r²SCAN_specific_resistance_fOhm_m2": 0.651}], "with_copper_for_comparison": {"Cu(111) | about 7.5 S atoms per nm² | Cu(111)": {"specific_resistance_fOhm_m2": {"r²SCAN": 0.894, "PBEsol": 0.839, "LAK": 0.945}, "work_of_separation_J_m2": {"r²SCAN": 1.08, "PBEsol": 1.36, "RPBE": 0.44}, "notes": ["On parting, 6 Cu of the leads moved by over 1 Å (up to 2.5), and the work includes whatever that rebuilding gains."]}}, "bonds_and_charges_in_r²SCAN": {"S": {"its_atoms": {"S": {"atoms": 4, "mean_bader_charge_e": -0.54}}, "their_neighbours": {"S-S": {"shortest_A": 3.14}, "S-Ru": {"shortest_A": 2.24, "within_3.0_A": {"for_each_atom": 7.2, "mean_A": 2.53}}}, "the_leads'_atoms_within_its_range_of_heights": {"Ru": {"atoms": 3, "mean_bader_charge_e": 0.2}}, "the_leads'_atoms_that_it_touches_beyond_that_range": {"Ru": {"atoms": 16, "mean_bader_charge_e": 0.07}}}, "the leads' deeper relaxed planes": {"lower Ru": {"Ru": {"atoms": 18, "mean_bader_charge_e": 0.01}}, "upper Ru": {"Ru": {"atoms": 11, "mean_bader_charge_e": 0.02}}}, "net_bader_charge_e_per_nm2": {"S": -3.8}}, "notes": ["From the bottom up, the repeat's layers of atoms around the S are 9 Ru / 5 Ru + 4 S / 9 Ru, with 2.2 and 2.2 Å between their mean heights. The plane there that the fewest bonds between the leads' atoms cross has 53% as many as in the lower crystal, counting a bond as fading from 2.72 to 3.04 Å.", "On parting, 1 Ru of the leads moved by over 1 Å (up to 1.7), and the work includes whatever that rebuilding gains."], "structure": {"about": "The relaxed slab. Its first 18 atoms and its next 18 are perfect crystal, which the lower and the upper lead continue.", "cell_A": [[8.1127, 0.0, 0.0], [-4.0563, 7.0258, 0.0], [0.0, 0.0, 33.0]], "atoms_A": [["Ru", 0.0, 0.0, 8.631], ["Ru", -1.352, 2.342, 8.631], ["Ru", -2.704, 4.684, 8.631], ["Ru", 2.704, 0.0, 8.631], ["Ru", 1.352, 2.342, 8.631], ["Ru", 0.0, 4.684, 8.631], ["Ru", 5.408, 0.0, 8.631], ["Ru", 4.056, 2.342, 8.631], ["Ru", 2.704, 4.684, 8.631], ["Ru", -2.704, 6.245, 6.5], ["Ru", 0.0, 1.561, 6.5], ["Ru", -1.352, 3.903, 6.5], ["Ru", 0.0, 6.245, 6.5], ["Ru", 2.704, 1.561, 6.5], ["Ru", 1.352, 3.903, 6.5], ["Ru", 2.704, 6.245, 6.5], ["Ru", 5.408, 1.561, 6.5], ["Ru", 4.056, 3.903, 6.5], ["Ru", 0.004, 1.557, 23.675], ["Ru", -1.349, 3.899, 23.675], ["Ru", -2.701, 6.241, 23.675], ["Ru", 2.708, 1.557, 23.675], ["Ru", 1.356, 3.899, 23.675], ["Ru", 0.004, 6.241, 23.675], ["Ru", 5.412, 1.557, 23.675], ["Ru", 4.06, 3.899, 23.675], ["Ru", 2.708, 6.241, 23.675], ["Ru", -1.349, 2.338, 25.806], ["Ru", -2.701, 4.68, 25.806], ["Ru", 0.004, -0.004, 25.806], ["Ru", 1.356, 2.338, 25.806], ["Ru", 0.004, 4.68, 25.806], ["Ru", 2.708, -0.004, 25.806], ["Ru", 4.06, 2.338, 25.806], ["Ru", 2.708, 4.68, 25.806], ["Ru", 5.412, -0.004, 25.806], ["Ru", -2.722, 6.295, 15.038], ["Ru", -0.008, 1.578, 14.957], ["Ru", -1.348, 3.898, 15.012], ["Ru", -0.004, 6.279, 14.958], ["Ru", 2.759, 1.523, 14.931], ["Ru", 1.327, 3.909, 15.066], ["Ru", 2.704, 6.293, 15.035], ["Ru", 5.383, 1.546, 14.931], ["Ru", 4.035, 3.909, 15.039], ["Ru", -0.002, -0.001, 12.918], ["Ru", -1.332, 2.352, 12.869], ["Ru", -2.706, 4.684, 12.91], ["Ru", -1.363, 7.015, 12.905], ["Ru", 1.348, 2.356, 12.897], ["Ru", 0.003, 4.67, 12.878], ["Ru", 1.36, 7.013, 12.895], ["Ru", 4.053, 2.357, 12.907], ["Ru", 2.693, 4.684, 12.899], ["Ru", -2.707, 6.245, 10.76], ["Ru", 0.006, 1.554, 10.753], ["Ru", -1.356, 3.908, 10.754], ["Ru", -0.001, 6.244, 10.751], ["Ru", 2.705, 1.558, 10.764], ["Ru", 1.357, 3.901, 10.75], ["Ru", 2.709, 6.244, 10.748], ["Ru", 5.407, 1.561, 10.762], ["Ru", 4.056, 3.906, 10.761], ["Ru", 6.725, 2.347, 17.218], ["Ru", -2.672, 4.659, 17.214], ["Ru", -0.101, 4.856, 17.214], ["Ru", 2.697, 4.784, 17.218], ["Ru", 4.146, 0.697, 17.223], ["Ru", -0.012, 1.582, 19.489], ["Ru", -1.35, 3.901, 19.432], ["Ru", -2.716, 6.292, 19.401], ["Ru", 2.76, 1.527, 19.517], ["Ru", 1.328, 3.915, 19.375], ["Ru", -0.004, 6.275, 19.491], ["Ru", 5.389, 1.549, 19.516], ["Ru", 4.039, 3.908, 19.399], ["Ru", 2.702, 6.286, 19.408], ["Ru", -1.333, 2.351, 21.581], ["Ru", -2.702, 4.682, 21.544], ["Ru", 0.0, 0.0, 21.531], ["Ru", 1.354, 2.353, 21.556], ["Ru", 0.003, 4.675, 21.572], ["Ru", 2.693, -0.004, 21.552], ["Ru", 4.055, 2.358, 21.549], ["Ru", 2.697, 4.683, 21.555], ["Ru", 1.36, 7.015, 21.56], ["S", 3.976, 2.94, 17.218], ["S", 0.842, 2.817, 17.263], ["S", 6.373, 0.077, 17.227], ["S", -2.052, 6.894, 17.225]]}, "run_times": ["r²SCAN relaxation of a bulk crystal, in our DFT code (2 atoms): 7 s on 8 vCPUs (AMD EPYC).", "r²SCAN relaxation of the bulk crystals on their common plane lattice, in our DFT code (2 atoms): 11 s on 8 vCPUs (AMD EPYC).", "search for the stack's forms with the learned potentials PET-MAD-XS and PET-MAD, 7 runs (90 to 91 atoms): 761 to 1,822 s each on 16 vCPUs (AMD EPYC, Intel Xeon).", "r²SCAN relaxation of the stack, in our DFT code, 15 runs (89 to 94 atoms): 180 to 1,351 s each on 16 vCPUs (AMD EPYC, Intel Xeon).", "r²SCAN single point of a strained bulk crystal, in our DFT code (2 atoms): 19 s on 8 vCPUs (AMD EPYC).", "r²SCAN single point, in our DFT code, 5 runs (44 to 91 atoms): 453 to 3,736 s each on 16 vCPUs (AMD EPYC, Intel Xeon).", "search for the weakest cut with the learned potentials PET-MAD-XS and PET-MAD, 2 runs (90 atoms): 213 to 280 s each on 16 vCPUs (AMD EPYC).", "r²SCAN relaxation of one of the parted halves, in our DFT code, 12 runs (37 to 53 atoms): 52 to 220 s each on 16 vCPUs (AMD EPYC, Intel Xeon, Intel Xeon 6975P-C, Intel Xeon Platinum 8488C).", "PBEsol relaxation of a bulk crystal, in our DFT code (2 atoms): 10 s on 8 vCPUs (AMD EPYC).", "PBEsol single point, in our DFT code, 3 runs (44 to 90 atoms): 144 to 1,339 s each on 16 vCPUs (AMD EPYC, AMD EPYC 9R45, Intel Xeon).", "RPBE relaxation of a bulk crystal, in our DFT code (2 atoms): 7 s on 8 vCPUs (AMD EPYC).", "RPBE single point, in our DFT code, 3 runs (44 to 90 atoms): 327 to 1,552 s each on 16 vCPUs (AMD EPYC 9755, Intel Xeon).", "r²SCAN transmission in our DFT code, 3 runs (189 to 190 atoms): 1,271 to 2,431 s each on 32 vCPUs (AMD EPYC, AMD EPYC 9755, Intel Xeon).", "PBEsol transmission in our DFT code (189 atoms): 1,589 s on 32 vCPUs (Intel Xeon).", "LAK transmission in our DFT code (189 atoms): 3,258 s on 32 vCPUs (AMD EPYC 9755)."]}